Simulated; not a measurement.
{"formula": "La2AgInSe5", "space_group": "Pnma", "property": "refractive index and optical absorption", "method": {"name": "r²SCAN+rVV10 by independent particles, moved to HSE06's gap, without excitons, local fields, phonons or spin–orbit coupling", "program": "dft", "known_error": "In our tests on 54 crystals with direct gaps over 1.2 eV, it missed the refractive index measured below the gap by 3% on average, while Abbe numbers were about a quarter too high, and absorption near the edge was often only half the measured."}, "notes": ["r²SCAN+rVV10 misplaces the f levels of La, so the transitions from or to them are unreliable.", "The onsets share the error of HSE06's gap. In our tests on 80 compounds of Cu or Ag, HSE06 missed the measured gap by 0.35 eV on average, and was usually too narrow.", "Coordinates of k are in the reciprocal axes of the conventional cell.", "The remaining notes are on the crystal's structure and ground state.", "r²SCAN+rVV10 puts Cu's and Ag's filled d levels too high, so such a compound's gap is typically 0.6 to 1.1 eV too narrow, and can close."], "caution": "Some of these results are doubtful; see the notes after them.", "structure": {"cell": {"a": 12.002, "b": 4.167, "c": 18.152}, "sites": [["Ag", "4c", 0.0885, 0.25, 0.0057], ["La", "4c", 0.1357, 0.25, 0.4115], ["La", "4c", 0.4765, 0.25, 0.3135], ["In", "4c", 0.1912, 0.25, 0.6428], ["Se", "4c", 0.1852, 0.25, 0.8792], ["Se", "4c", 0.2454, 0.25, 0.23], ["Se", "4c", 0.3848, 0.25, 0.0378], ["Se", "4c", 0.3985, 0.25, 0.5923], ["Se", "4c", 0.4819, 0.25, 0.8099]], "relaxed_in": "r²SCAN+rVV10", "starting_structure": "a guess, made by putting other elements into another crystal's structure, and relaxing or resizing it with learned potentials"}, "values": {"refractive_index_at_long_wavelengths": 3.0, "electronic_permittivity": 8.99, "refractive_index_at_589_nm": 3.4, "refractive_index_at_589_nm_by_polarisation": {"along a": 3.51, "along b": 3.36, "along c": 3.33}, "birefringence_at_long_wavelengths": 0.066, "birefringence_at_589_nm": 0.186, "abbe_number": null, "onset_of_direct_absorption_at_1_per_μm_eV": 1.63, "onset_above_band_gap_eV": 0.14, "onset_of_direct_absorption_at_10_per_μm_eV": 2.37, "direct_absorption_at_589_nm_per_μm": 5.0, "efficiency_of_an_ideal_solar_cell_0.5_μm_thick_by_direct_absorption_percent": 26.4}, "ground_state": {"method": "r²SCAN+rVV10", "program": "dft", "energy_above_hull_meV_per_atom": 0, "magnetic_order": "none"}, "notes_on_the_results": {"notes": ["Every transition is moved up by 0.36 eV, which makes the least direct gap 1.63 eV, as in HSE06. The band gap in HSE06 is 1.49 eV, and without phonons nothing is absorbed between the two.", "The transition across r²SCAN+rVV10's least direct gap, at a point near k = (0.1, 0, 0.22), is weak: its Kane energy 2|p|²/m is 0.62 eV, as a mean over polarisations (0.99 along a, 0.00 along b and 0.86 along c). The first transition at that point whose mean Kane energy is 1 eV or more lies 0.26 eV higher.", "The polarisations' onsets lie close together: their spread, from where one reaches 1 per μm to where all do, is 0.07 eV.", "Up to 9 eV, the mean ε₂, smoothed by 0.1 eV, has a peak of 11 at 5.2 eV.", "Light of 589 nm lies above the direct gap, so the index there is the real part of a complex one, which we haven't tested and which can change fast with the wavelength. The mean index rises by 0.1680 from 656 to 486 nm, for an Abbe number of 14.3, which doesn't count, since the crystal absorbs at or near those wavelengths.", "Sunlight (AM1.5G) offers 29.4 mA/cm² above the band gap of 1.49 eV, of which a film 500 nm thick on a mirror, with no reflection at its front, absorbs 24.2 by direct transitions. With only the radiative loss of a perfect absorber with that gap, a film's efficiency would be 26.4%."]}, "run_times": {"this_property": ["HSE06 single point with band energies (36 atoms, 10 k-points, bands at 9 k-points): 96 s on 32 vCPUs (Intel Xeon).", "r²SCAN+rVV10 single point with independent-particle optics (36 atoms, 20 k-points, 10-point k-mesh for the optics, 528 bands, k·p interpolation between the k-points): 5.6 min on 16 vCPUs (Intel Xeon).", "r²SCAN+rVV10 single point with independent-particle optics (36 atoms, 20 k-points, 1 k-point for the optics, 149 empty bands): 67 s on 16 vCPUs (Intel Xeon).", "Together these used 2.6 vCPU-hours."]}}